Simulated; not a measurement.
{"formula": "C32H28CaO14PbS4", "space_group": "C2/m", "property": "refractive index and optical absorption", "method": {"name": "r²SCAN+rVV10 by independent particles, moved to HSE06's gap, without excitons, local fields, phonons or spin–orbit coupling", "program": "dft", "known_error": "In our tests on 54 crystals with direct gaps over 1.2 eV, it missed the refractive index measured below the gap by 3% on average, while Abbe numbers were about a quarter too high, and absorption near the edge was often only half the measured."}, "notes": ["Local fields would lower the index and the absorption most for light polarised perpendicular to its layers. In our tests on four layered semiconductors, that index less the one within the layers was 0.2 to 0.6 too high, so a large birefringence may be half the real one, and a small one many times too small or of the wrong sign. If p, d or f levels of Pb form a band edge, spin–orbit coupling mixes them, which can brighten a weak or forbidden transition, though not one that parity forbids, and can shrink the spread between polarisations.", "The onsets share the error of HSE06's gap. In our tests on 150 semiconductors to which it gave 1 to 4 eV, HSE06 missed the measured gap by 0.3 eV on average, and was up to about 1 eV too narrow in ionic ones.", "Coordinates of k are in the reciprocal axes of the conventional cell.", "The remaining notes are on the crystal's structure and ground state.", "The gap in r²SCAN+rVV10 is typically 20 to 30% too narrow, by our tests."], "caution": "Some of these results are doubtful; see the notes after them.", "structure": {"cell": {"a": 11.101, "b": 23.36, "c": 8.164, "beta": 128.5}, "sites": [["Ca", "2a", 0, 0, 0], ["Pb", "2c", 0, 0, 0.5], ["H", "8j", 0.042, 0.4426, 0.184], ["H", "8j", -0.0078, 0.2604, 0.8326], ["H", "8j", -0.0279, 0.4472, 0.3321], ["H", "8j", 0.1178, 0.1252, 0.1384], ["H", "8j", 0.1356, 0.4026, 0.4187], ["H", "8j", 0.1379, 0.3393, 0.0989], ["H", "8j", 0.245, 0.2966, 0.6063], ["C", "8j", 0.073, 0.442, 0.3395], ["C", "8j", 0.0783, 0.2857, 0.8423], ["C", "8j", 0.1119, 0.2745, 0.7074], ["C", "8j", 0.1547, 0.0896, 0.8521], ["C", "8j", 0.1581, 0.3293, 0.9881], ["C", "8j", 0.2009, 0.1504, 0.1412], ["C", "8j", 0.2216, 0.3057, 0.7142], ["C", "8j", 0.2329, 0.1383, 1.0043], ["O", "4i", 0.2621, 0, 0.3033], ["O", "8j", 0.0424, 0.0652, 0.829], ["O", "8j", 0.0977, 0.1939, 0.4704], ["O", "8j", 0.2048, 0.0751, 0.757], ["S", "4h", 0, 0.2249, 0.5], ["S", "4i", 0.2969, 0, 0.5154]], "relaxed_in": "r²SCAN+rVV10", "starting_structure": "a measured one from the Crystallography Open Database"}, "values": {"refractive_index_at_long_wavelengths": 1.79, "electronic_permittivity": 3.19, "refractive_index_at_589_nm": 1.83, "refractive_index_at_589_nm_by_polarisation": {"at 51° from a": 1.77, "along b": 1.81, "at 12° from c": 1.9}, "birefringence_at_long_wavelengths": 0.124, "birefringence_at_589_nm": 0.13, "abbe_number": 24, "onset_of_direct_absorption_at_1_per_μm_eV": 3.64, "onset_above_band_gap_eV": 0.07, "onset_of_direct_absorption_at_10_per_μm_eV": 4.54, "direct_absorption_at_589_nm_per_μm": 0, "efficiency_of_an_ideal_solar_cell_0.5_μm_thick_by_direct_absorption_percent": 0.5}, "ground_state": {"method": "r²SCAN+rVV10", "program": "dft", "energy_above_hull_meV_per_atom": 217, "magnetic_order": "none"}, "notes_on_the_results": {"notes": ["Every transition is moved up by 0.96 eV, which makes the least direct gap 3.62 eV, as in HSE06. The band gap in HSE06 is 3.57 eV, and without phonons nothing is absorbed between the two.", "The transition across r²SCAN+rVV10's least direct gap, at a point near k = (0.45, 0, −0.3), is forbidden or nearly so: its Kane energy 2|p|²/m is under 0.01 eV. The first transition at that point whose mean Kane energy is 1 eV or more lies 1.20 eV higher.", "Some polarisation reaches 1 per μm at 3.62 eV, but from 3.85 to 4.26 eV none does, and only at 4.59 eV do they all. The first polarisation lies along b and the last at 24° from a, 90° apart. In between, the strongest absorption falls back to 0.00 per μm, at 3.99 eV.", "Up to 11 eV, the mean ε₂, smoothed by 0.1 eV, has peaks of 2.0 at 4.8 eV, 2.8 at 5.3 eV, 3.2 at 5.9 eV and 2.0 at 10.6 eV.", "A weaker band lies below the main absorption, and the onset at 1 per μm may be either's."]}, "run_times": {"this_property": ["HSE06 single point with band energies (80 atoms, 12 k-points, bands at 5 k-points): 43 s on 32 vCPUs (AMD EPYC).", "r²SCAN+rVV10 single point with independent-particle optics (80 atoms, 24 k-points, 12-point k-mesh for the optics, 346 bands, k·p interpolation between the k-points): 67 s on 16 vCPUs (AMD EPYC).", "r²SCAN+rVV10 single point with independent-particle optics (80 atoms, 24 k-points, 1 k-point for the optics, 118 empty bands): 48 s on 16 vCPUs (AMD EPYC).", "Together these used 54 vCPU-minutes."]}}